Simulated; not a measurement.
{"formula": "C15H11Cl2N3O2S", "space_group": "P-1", "property": "spin–orbit splittings at the band edges", "method": {"name": "r²SCAN with spin–orbit coupling", "program": "dft", "known_error": "In our tests on 11 semiconductors with no atom heavier than tellurium, r²SCAN's split-off energies were typically 5% under the measured ones (in Carrier and Wei, arXiv:cond-mat/0403409), while its gaps are usually too narrow, and its spin splittings have had only one test against measurement (Sakano et al., arXiv:1205.3005)."}, "notes": ["The bands, and so the gap, were made self-consistent with spin–orbit coupling, with no atom moved.", "The crystal has an inversion, which with time reversal keeps every level twofold, so no band's spins are split.", "Coordinates of k are in the reciprocal axes of the conventional cell.", "The remaining notes are on the crystal's structure and ground state.", "In a crystal of molecules, the gap in r²SCAN+rVV10 was typically 35 to 45% narrower than by G₀W₀ in our tests."], "structure": {"cell": {"a": 7.451, "b": 10.027, "c": 11.795, "alpha": 111.1, "beta": 104.8, "gamma": 95.5}, "sites": [["C", "2i", 0.0084, 0.2749, 0.3057], ["C", "2i", 0.0206, 0.829, 0.9204], ["C", "2i", 0.084, 0.6593, 0.3177], ["C", "2i", 0.0958, 0.8112, 0.8209], ["C", "2i", 0.1667, 0.2366, 0.1076], ["C", "2i", 0.1925, 0.505, 0.865], ["C", "2i", 0.1961, 0.3389, 0.3329], ["C", "2i", 0.27, 0.7518, 0.3417], ["C", "2i", 0.2787, 0.8694, 0.3053], ["C", "2i", 0.2767, 0.3193, 0.2347], ["C", "2i", 0.3822, 0.0833, 0.6233], ["C", "2i", 0.3879, 0.1968, 0.5819], ["C", "2i", 0.4388, 0.7221, 0.4022], ["C", "2i", 0.4508, 0.9525, 0.3225], ["C", "2i", 0.479, 0.3868, 0.2709], ["H", "2i", 0.0552, 0.71, 0.6187], ["H", "2i", 0.0599, 0.5814, 0.1259], ["H", "2i", 0.1067, 0.8954, 0.018], ["H", "2i", 0.214, 0.4634, 0.6865], ["H", "2i", 0.2275, 0.2188, 0.0303], ["H", "2i", 0.281, 0.4064, 0.4309], ["H", "2i", 0.2473, 0.019, 0.6104], ["H", "2i", 0.2569, 0.2205, 0.5353], ["H", "2i", 0.4325, 0.637, 0.4383], ["H", "2i", 0.4535, 0.0454, 0.2962], ["H", "2i", 0.4415, 0.4311, 0.1059], ["O", "2i", 0.0228, 0.6553, 0.4036], ["O", "2i", 0.4053, 0.5842, 0.624], ["N", "2i", 0.0102, 0.4215, 0.8103], ["N", "2i", 0.2841, 0.5083, 0.783], ["N", "2i", 0.4663, 0.5837, 0.8212], ["S", "2i", 0.2865, 0.5933, 0.0246], ["Cl", "2i", 0.0698, 0.9211, 0.2474], ["Cl", "2i", 0.3243, 0.9055, 0.8573]], "relaxed_in": "r²SCAN+rVV10", "starting_structure": "a measured one from the Crystallography Open Database"}, "values": {"r²SCAN_gap_without_the_coupling_eV": 2.9, "r²SCAN_gap_with_the_coupling_eV": 2.9, "valence_top_at": "zone-boundary point k = (0.5, −0.5, 0)", "conduction_bottom_at": "zone-boundary point k = (0, 0.5, −0.5)", "valence_spin_splitting_meV": 0, "valence_spin_splitting_coefficient_α_eV_Å": 0, "conduction_spin_splitting_meV": 0, "conduction_spin_splitting_coefficient_α_eV_Å": 0}, "ground_state": {"method": "r²SCAN+rVV10", "program": "dft", "energy_above_hull_meV_per_atom": 304, "magnetic_order": "none"}, "notes_on_the_results": {"notes": ["Without the coupling, neither edge is a threefold level that lies clear of the other bands, so no split-off energy is given.", "The remaining notes are on the crystal's structure and ground state.", "Its volume ends 5% smaller than in the measured structure from which it began. The calculation leaves out thermal and zero-point expansion."]}, "run_times": {"this_property": ["r²SCAN single point, 2 runs (68 atoms): 11 s (12 k-points) and 38 s (60 k-points) on 16 vCPUs (Intel Xeon).", "r²SCAN single point with band energies, 2 runs (68 atoms, 12 k-points): 33 s (bands at 51 k-points) and 48 s (bands at 66 k-points) on 16 vCPUs (Intel Xeon).", "r²SCAN+SOC single point with band energies (68 atoms, 12 k-points, with a search for the band edges over many further k-points): 53 s on 16 vCPUs (Intel Xeon).", "Together these used 49 vCPU-minutes."]}}